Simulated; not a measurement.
{"formula": "CeOs4P12", "space_group": "Im-3", "property": "the elastic constants, and the bulk, shear and Young's moduli", "method": {"name": "small strains, starting from the crystal as relaxed in RPBE", "program": "our DFT code", "run_in": "RPBE", "as_run": ["Our DFT code strained the relaxed crystal, in RPBE."], "in_general": "The cell is strained slightly along each independent direction, its atoms are relaxed, and the elastic constants are read from the stresses, in the ground state's own method and magnetic order. The moduli are Hill's means for a dense polycrystal at 0 K. They say how a perfect crystal gives at first, and nothing of when it yields or breaks. Our DFT code, VASP or ABINIT gives the forces and stresses, and our own scripts fit the constants to them. Outside our DFT code they also relax the atoms, and they correct VASP's stress for its cutoff."}, "notes": ["Our DFT code strained the relaxed crystal, in RPBE."], "structure": {"cell": {"a": 8.155}, "sites": [["Ce", "2a", 0, 0, 0], ["Os", "8c", 0.25, 0.25, 0.25], ["P", "24g", 0, 0.1433, 0.3549]], "relaxed_in": "RPBE", "starting_structure": "a calculated one from the Materials Project"}, "values": {"bulk_modulus_in_GPa": 168, "shear_modulus_in_GPa": 117, "Young's_modulus_in_GPa": 285}, "notes_on_the_results": {"notes": ["Elastic constants in GPa (atoms relaxed under strains of about 1%): C₁₁ = 329, C₁₂ = 88.3, C₄₄ = 115.", "A polycrystal, by Hill's mean: bulk modulus 168 GPa, shear modulus 117 GPa, Young's modulus 285 GPa, Poisson's ratio 0.22."]}, "run_times": {"this_calculation": ["Our DFT code, RPBE relaxation in a fixed cell for the elastic constants, 2 runs (17 atoms, 10×10×10 k-mesh): 72 s (3 steps) and 2.8 min (4 steps) on 16 vCPUs."]}}